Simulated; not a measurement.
{"formula": "SnSeS", "space_group": "Pmn2_1", "property": "one free layer's structure and bands, and the energy to peel it off the crystal", "method": {"name": "r²SCAN+rVV10, with HSE06 for the gap that is marked so", "program": "dft", "known_error": "In our tests its exfoliation energies lay within the wide scatter of measurements for three crystals and 35% under the one measurement for a fourth, the gaps of 11 monolayers were on average a fifth narrower than tunnelling spectra give on a substrate (which itself narrows them), and the ionisation energies of three dichalcogenides were within 0.15 eV of the usual values on a substrate, so that with the narrow gaps their affinities came out 0.4 to 0.6 eV too large, while wide-gap BN's ionisation energy was 1.5 eV too small. Those tests were all without HSE06."}, "notes": ["X lies along the layer's a, and Y along its b.", "The layer's other figures leave out spin–orbit coupling.", "The shortest contact between the crystal's layers is Se–Se.", "The layer was relaxed with about 14 Å of vacuum between its images, keeping its symmetry, and wasn't tested for distortions or unstable vibrations. Its cell is converged to about 0.3% by its stress, with any steps made between relaxations in fixed cells.", "The space group and the ground state are the bulk crystal's, as are the sizes of the errors in the later notes, though their warnings about the method hold for the layer too."], "caution": "Some of these results are doubtful; see the notes after them.", "values": {"exfoliation_energy_meV_per_Å2": 16.4, "exfoliation_energy_meV_per_atom": 66, "layer_band_gap_eV": 1.28, "layer_gap_is_direct": false, "layer_least_direct_gap_eV": 1.45, "layer_valence_top_at": "Y", "layer_conduction_bottom_at": "Γ", "layer_band_gap_hse06_eV": 1.71, "layer_band_gap_with_spin_orbit_eV": 1.28, "layer_ionisation_energy_eV": 6.49, "layer_electron_affinity_eV": 5.2, "layer_magnetic_order": "none", "layer_thickness_between_outermost_nuclei_Å": 3.2, "layer_strain_when_freed_percent": -0.2, "layer_spacing_in_the_crystal_Å": 6.13, "shortest_contact_between_layers_Å": 3.68}, "structure": {"free_layer": {"layer_group_in_its_standard_setting": "p2_1/m11", "cell": {"a": 3.739, "b": 6.462, "gamma": 90.0}, "columns": ["element", "x", "y", "height_Å"], "atoms": [["Sn", 0.75, 0.2534, -0.001], ["Sn", 0.25, 0.7466, 0.001], ["Se", 0.75, 0.9169, -1.6], ["Se", 0.25, 0.0831, 1.6], ["S", 0.25, 0.417, -1.442], ["S", 0.75, 0.583, 1.442]], "relaxed_in": "r²SCAN+rVV10"}, "bulk_crystal": {"cell": {"a": 3.747, "b": 6.474, "c": 12.253}, "sites": [["Sn", "2a", 0, 0.0751, 0.0003], ["Sn", "2a", 0, 0.4183, 0.5], ["Se", "2a", 0, 0.4114, 0.1304], ["Se", "2a", 0, 0.7552, 0.3696], ["S", "2a", 0, 0.0884, 0.6178], ["S", "2a", 0, 0.7459, 0.8824]], "relaxed_in": "r²SCAN+rVV10", "starting_structure": "a calculated one from the Open Quantum Materials Database"}}, "ground_state": {"method": "r²SCAN+rVV10", "program": "dft", "energy_above_hull_meV_per_atom": 5, "magnetic_order": "none"}, "notes_on_the_results": {"notes": ["Where the edges lie is less sure than the gap, since other valleys may come close.", "In HSE06, by the DFT code, at the same positions and without spin–orbit coupling, the layer's gap is 1.71 eV, indirect by 0.18 eV. The crystal's gap in HSE06 is 1.37 eV.", "In the DFT code's r²SCAN+rVV10, the layer's gap is 1.28 eV with spin–orbit coupling and 1.28 eV without.", "The remaining notes are on the crystal's structure and ground state.", "At its size, the gap in r²SCAN+rVV10 is typically 20 to 40% too narrow, by our tests, and can be under half the real one."]}, "run_times": {"this_property": ["r²SCAN+rVV10 single point, 4 runs: from 8 s (6 atoms, 16 k-points, cell with vacuum) to 25 s (12 atoms, 135 k-points) on 4 vCPUs (AMD EPYC), summing to 59 s.", "r²SCAN+rVV10 single point, 4 runs (12 atoms, 135 k-points): 9 to 15 s each on 16 vCPUs (AMD EPYC), summing to 48 s.", "r²SCAN+rVV10 relaxation in a fixed cell, 4 runs (6 atoms, 45 k-points, cell with vacuum, 4 steps): 7 to 8 s each on 16 vCPUs (AMD EPYC), summing to 31 s.", "r²SCAN+rVV10 single point with band energies, 4 runs (6 atoms, 24 k-points, cell with vacuum): from 7 s (bands at 68 k-points) to 10 s (bands at 63 k-points) on 16 vCPUs (AMD EPYC), summing to 34 s.", "r²SCAN+rVV10 single point with band energies, 8 runs (6 atoms, 24 k-points, cell with vacuum): from 10 s (bands at 20 k-points) to 21 s (bands at 40 k-points) on 4 vCPUs (AMD EPYC), summing to 1.9 min.", "HSE06 single point with band energies (6 atoms, 50 k-points, bands at 7 k-points): 47 s on 32 vCPUs (Intel Xeon).", "HSE06 single point with band energies (12 atoms, 64 k-points, bands at 1 k-point): 30 s on 16 vCPUs (AMD EPYC).", "r²SCAN+rVV10+SOC single point with band energies (6 atoms, 16 k-points, bands at 14 k-points, cell with vacuum): 9 s on 16 vCPUs (AMD EPYC).", "Together these used 77 vCPU-minutes."]}}